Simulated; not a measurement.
{"formula": "AgIrTeO6", "space_group": "P-31c", "property": "dielectric response", "method": {"name": "PBEsol+U (U = 2.5 eV on Ir) perturbation theory, at 0 K", "program": "dft", "known_error": "In our tests of PBEsol on magnetic insulators, nearly all with a U, the electronic permittivity was typically 17% above the measured one (17 crystals, whose mean errors ran from 5 to 40%), and the static one typically 15% off, mostly too high, and at worst by about 43% (19, many measured at room temperature), but no tested crystal had a moment on a 4d or 5d metal."}, "notes": ["The values leave out spin–orbit coupling.", "The remaining notes are on the crystal's structure and ground state.", "The magnetic orders were compared without spin–orbit coupling, which is strong on Ir, and can change which is lowest.", "r²SCAN can choose the wrong magnetic order, or give one to a crystal that really has none."], "caution": "The crystal's structure or ground state is in some doubt; see the notes after the results.", "values": {"static_permittivity": null, "electronic_permittivity": null, "ionic_permittivity": null, "refractive_index": null, "principal_refractive_indices": null, "birefringence": null, "reflectance_below_the_gap": null, "electronic_polarisability_Å3_per_formula_unit": null, "static_permittivity_tensor": null, "electronic_permittivity_tensor": null, "born_charges_e": null, "infrared_active_frequencies_cm-1": null, "permittivity_that_each_adds": null, "other_optical_frequencies_cm-1": null, "highest_polar_longitudinal_frequency_cm-1": null}, "structure": {"cell": {"a": 5.224, "c": 9.811}, "sites": [["Ag", "2b", 0, 0, 0], ["Ir", "2c", "1/3", "2/3", 0.25], ["Te", "2d", "2/3", "1/3", 0.25], ["O", "12i", -0.0008, 0.3734, 0.1404]], "relaxed_in": "r²SCAN", "starting_structure": "a calculated one from the Alexandria database"}, "ground_state": {"method": "r²SCAN", "program": "dft", "energy_above_hull_meV_per_atom": 22, "magnetic_order": "antiferromagnetic", "kind_of_order_is_decided_in_this_method": false}, "notes_on_the_results": {"notes": ["No permittivity is given. In r²SCAN the gap is under 0.3 eV, so the crystal was relaxed again in PBEsol+U, with a U of 2.5 eV on Ir. These results are for that crystal, and the structure that is given is the one from which it began. The new cell is 3.5% smaller. In PBEsol+U the crystal has no gap, so it screens a steady field completely.", "The remaining notes are on the crystal's structure and ground state.", "The magnetic order is undecided, since the states that were compared may fill their orbitals differently.", "Without a U, the gap in r²SCAN of a compound with moments on an open d shell can be several times too narrow."]}, "run_times": {"this_property": ["PBEsol+U single point, 12 runs (18 atoms, spin-polarised): from 12 s (24 k-points, light settings) to 36 s (48 k-points) on 4 vCPUs (AMD EPYC), summing to 4.7 min.", "PBEsol+U search for the lowest filling of the orbitals, 2 runs (18 atoms, 12 k-points, spin-polarised, light settings): 13 to 24 s each on 4 vCPUs (AMD EPYC).", "PBEsol+U relaxation, 4 runs (18 atoms, spin-polarised): from 54 s (108 k-points, 12 steps) to 1.8 min (432 k-points, 3 steps) on 16 vCPUs, summing to 4.8 min.", "PBEsol+U single point with band energies (18 atoms, 432 k-points, bands at 310 k-points, spin-polarised): 86 s on 16 vCPUs (AMD EPYC).", "Together these used 2.0 vCPU-hours."]}}